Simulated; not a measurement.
{"formula": "Cs2SrCaAs2", "space_group": "P-4m2", "property": "relaxed structure and formation energy", "method": {"name": "r²SCAN+rVV10", "program": "dft"}, "notes": ["A learned potential took the relaxation's first steps, and DFT finished it. No distortion of lower symmetry was looked for, except any that an order of spins or orbitals brings, so the crystal may be unstable against one.", "The hull is built from a list of measured and predicted phases of these elements, in the same method. Most of those were relaxed by a learned potential and then loosely by DFT, which in a few left the potential's cell as it was.", "The formation energy is relative to bcc Cs, fcc Sr (ferromagnetic in r²SCAN+rVV10, unlike the real metal; the moments lower that metal by about 8 meV per Sr atom), fcc Ca and grey As.", "Our list of phases has no other structure of this formula, so none was compared.", "The gap in r²SCAN+rVV10 is typically 20 to 30% too narrow, by our tests."], "values": {"formation_energy_eV_per_atom": -1.038, "energy_above_hull_meV_per_atom": 12, "cohesive_energy_eV_per_atom": 3.01, "band_gap_eV": 1.69, "gap_is_direct": false, "least_direct_gap_eV": 1.82, "density_g_per_cm3": 3.92, "volume_Å3_per_atom": 38.4, "magnetic_order": "none", "dimensions_of_bonding": 3, "is_polar": false, "nearest_neighbours_Å": {"Ca–As": 3.04, "Sr–As": 3.04, "Cs–As": 3.63}, "neighbours": {"Cs": "5 As (1 at 3.63 and 4 at 4.07 Å), 2 Sr at 4.07 Å and 2 Ca at 4.07 Å [1 more As at 4.60 Å]", "Sr": "4 As at 3.04 Å [SrAs₄ tetrahedron, angles 104 to 121°]", "Ca": "4 As at 3.04 Å [CaAs₄ tetrahedron, angles 104 to 121°]", "As": "2 Sr at 3.04 Å, 2 Ca at 3.04 Å and 5 Cs (1 at 3.63 and 4 at 4.07 Å)"}, "shortest_distances_of_other_pairs_Å": {"Sr–Ca": 3.74}, "lowest_mixture_of_other_formulas": [{"formula": "CsCaAs", "space_group": "P4/nmm", "share_of_atoms": 0.5, "formation_energy_eV_per_atom": -1.081, "structure_is_by_analogy": true}, {"formula": "CsSrAs", "space_group": "P4/nmm", "share_of_atoms": 0.5, "formation_energy_eV_per_atom": -1.02, "structure_is_from": "OQMD"}], "energy_above_that_mixture_meV_per_atom": 12}, "structure": {"cell": {"a": 5.291, "c": 8.228}, "sites": [["Cs", "2g", 0, 0.5, 0.3762], ["Sr", "1a", 0, 0, 0], ["Ca", "1b", 0.5, 0.5, 0], ["As", "2g", 0, 0.5, 0.8169]], "relaxed_in": "r²SCAN+rVV10", "before_relaxation": {"source": "a calculated one from the Open Quantum Materials Database", "space_group": "P-4m2", "cell": {"a": 5.362, "c": 8.315}, "sites": [["Cs", "2g", 0, 0.5, 0.3763], ["Sr", "1a", 0, 0, 0], ["Ca", "1b", 0.5, 0.5, 0], ["As", "2g", 0, 0.5, 0.8183]]}}, "notes_on_the_results": {"notes": ["Through its 4 As, Sr shares edges with 4 Ca, and corners with 4 Sr (Sr–As–Sr 121°). Through its 4 As, Ca shares edges with 4 Sr, and corners with 4 Ca (Ca–As–Ca 121°). That count leaves out Cs.", "The strongest bonds, judged by their lengths, form a three-dimensional network, which would be layers without the Cs–As bonds of 4.07 Å or more.", "No moments survive from a start with parallel spins.", "The band gap is indirect, from M to Γ. The least direct gap lies at Γ."], "on_the_method": {"known_error": "On compounds with a large volume per atom in our tests, it missed measured formation enthalpies by 0.06 eV per atom and volumes by 1.7% on average. Its competing phases and elements may have used any of our builds. Put on one zero, their energies agreed within 0.13 meV per atom in nine of ten, but about one magnetic run in fifty ended in another state."}}, "run_times": {"relaxation_and_ground_state": ["The learned potential PET-MAD, first guess at the structure, which DFT may not use (6 atoms): 11 s on 4 vCPUs (AMD EPYC).", "r²SCAN+rVV10 single point (6 atoms, 36 k-points, spin-polarised): 16 s on 4 vCPUs (Intel Xeon).", "r²SCAN+rVV10 relaxation, 2 runs (6 atoms): 19 s (150 k-points, 2 steps) and 21 s (36 k-points, 6 steps) on 4 vCPUs (Intel Xeon).", "r²SCAN+rVV10 single point with band energies, 2 runs (6 atoms, 36 k-points): 16 s (bands at 46 k-points) and 16 s (bands at 6 k-points) on 4 vCPUs (Intel Xeon).", "Together these used 6.6 vCPU-minutes."]}}